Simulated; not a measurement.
{"series": "HF* → F* + H* on tetragonal MoSi₂(112)", "what_changes": "the layer that covers the face", "about": "These values are gathered from the members' own records, and the series may have further members that aren't given here. A pair of members is compared in the methods that have both. The methods disagree on it if two put it in opposite orders, each by more than any stated margin, and it's otherwise too close to tell if one is within that margin. Signs are counted likewise. A percentage is null where the mean size is within the margin. Agreement between methods doesn't show that they're right.", "quantities": [{"quantity": "the top above the free molecule, in eV", "methods_and_checks": ["Plane-wave PAW DFT. rev-vdW-DF2 made the structures and vibrations, from starts that learned potentials proposed, and r²SCAN+rVV10, optB88-vdW and RPBE are single points on those structures. optB88-vdW is close kin to rev-vdW-DF2, so their agreement shows little. RPBE has no dispersion, so it binds large fragments too weakly, to the slab and to each other. A star marks what is adsorbed. Energies are electronic, with no zero-point energy unless they say so. PET-MAD ran with D3 dispersion. A covered cell keeps its whole layer, and no barrier to getting through that is counted. Against 15 barriers of small molecules on Ru, Rh, Ir and NiAl, derived from measurements (three are those of functionals that match molecular beams, one of them RPBE), the mean absolute error was 0.41 eV (46% of the mean size) in rev-vdW-DF2, 0.50 (55%) in r²SCAN+rVV10, 0.35 (39%) in optB88-vdW and 0.16 (18%) in RPBE. On average rev-vdW-DF2 put the 7 from the gas 0.56 eV (77%) too low, the 5 splittings on the surface 0.29 eV (31%) too low and the 3 recombinations 0.28 eV (22%) too high. In rev-vdW-DF2, 29 differences between them of over 0.2 eV (0.87 on average) were 58% off, and 86% had the right sign. So rev-vdW-DF2 missed our pass mark (0.2 eV and 25%, with differences under 50% off and 85% right in sign). RPBE met it. Trends between faces are barely tested. No measured case had a halogen, a precursor or a large ligand, or was on Mo or a silicide. That check is of clean faces. Among spectators only two values were checked, water's binding among O on Ru and CO's barrier to burning among O on Rh (with 0.44 of a layer, against the measured 0.5), and the mean absolute error was 0.18 eV (20% of the mean size) in rev-vdW-DF2, 0.33 (37%) in r²SCAN+rVV10, 0.18 (21%) in optB88-vdW and 0.27 (30%) in RPBE. These are too few for a pass."], "members": [{"member": "none", "rev-vdW-DF2": 0.08, "r²SCAN+rVV10": 0.03, "optB88-vdW": 0.1, "RPBE": 0.4}, {"member": "F*, 12 in the cell, or 9.7 a nm²", "note": "Its own record lists doubts.", "rev-vdW-DF2": 0.34, "r²SCAN+rVV10": 0.31, "optB88-vdW": 0.34, "RPBE": 0.75}, {"member": "F*, 18 in the cell, or 14.5 a nm²", "note": "Its own record lists doubts. ", "rev-vdW-DF2": 0.64, "r²SCAN+rVV10": 0.53, "optB88-vdW": 0.65, "RPBE": 1.24}, {"member": "F*, 21 in the cell, or 16.9 a nm²", "note": "Its own record lists doubts. ", "rev-vdW-DF2": 0.88, "r²SCAN+rVV10": 0.62, "optB88-vdW": 0.88, "RPBE": 1.48}], "agreement": {"margin": 0.05, "all methods but RPBE": {"on_each_member's_sign": {"agree": 3, "disagree": 0, "too_close_to_tell": 1}, "on_each_pair's_order": {"agree": 6, "disagree": 0}}, "all methods": {"on_each_member's_sign": {"agree": 3, "disagree": 0, "too_close_to_tell": 1}, "on_each_pair's_order": {"agree": 6, "disagree": 0}}, "r²SCAN+rVV10 against rev-vdW-DF2": {"on_each_member's_sign": {"agree": 3, "disagree": 0, "too_close_to_tell": 1}, "on_each_pair's_order": {"agree": 6, "disagree": 0}, "mean_difference": -0.113, "mean_absolute_difference_as_percent_of_the_mean_size": 23.2, "mean_absolute_difference_in_changes_between_members_as_percent_of_their_mean_size": 27.8}, "optB88-vdW against rev-vdW-DF2": {"on_each_member's_sign": {"agree": 4, "disagree": 0}, "on_each_pair's_order": {"agree": 6, "disagree": 0}, "mean_difference": 0.0075, "mean_absolute_difference_as_percent_of_the_mean_size": 1.5, "mean_absolute_difference_in_changes_between_members_as_percent_of_their_mean_size": 2.6}, "RPBE against rev-vdW-DF2": {"on_each_member's_sign": {"agree": 4, "disagree": 0}, "on_each_pair's_order": {"agree": 6, "disagree": 0}, "mean_difference": 0.482, "mean_absolute_difference_as_percent_of_the_mean_size": 99.5, "mean_absolute_difference_in_changes_between_members_as_percent_of_their_mean_size": 38.1}}}]}